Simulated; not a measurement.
{"material": "amorphous SiO₂/largely crystalline HfO₂ with an oxide layer of 75% Tm and 25% Po", "family": "dipole layers between amorphous silica and largely crystalline hafnia", "design": {"dopant": "Po", "codopant": "Tm", "share": 75}, "added_cations_1e14_per_cm2": {"Po": 1.81, "Tm": 5.44}, "method": "Learned potentials made this structure. NEP89 quenched the two films, and PET-MAD relaxed them, and then, with every mass set to 25 u, melted the middle of the stack at 5000 K, held it at 3200 K for 4.5 ps, cooled it to 1400 K in 9 ps and then to 100 K, and relaxed it. r²SCAN in our DFT code at 500 eV (PAW, Γ point, dipole correction) then relaxed it for up to 12 steps, towards 0.12 eV/Å. Atoms tagged 0 stayed where the potentials put them, and those tagged 2 moved as one body. The undoped stacks' and crystalline oxides' values were calculated beforehand in our DFT code, with the same PAW files. A threshold shift is the vacuum step of a blank, which is the same stack with a layer of HfO₂, less this stack's. The learned potential is poor for open 4f shells, so it melted Lu in place of Tm, and only the DFT relaxation tells the two apart. There Tm is trivalent, with its 4f electrons held in the core, so their levels are left out of the gap.", "check_against_measurements": "This method missed its check: for six elements, differences between mean shifts were 0.32 V off, where 0.25 was allowed and predicting no change gives 0.44. That supports a large change's direction, and not its size. The other quantities are unchecked. No measured shift was compared for Po. No measured shift was compared for Tm.", "limits": "There is no silicon channel, gate metal or fixed charge, and the layer was put at the interface by hand. The potentials have no explicit long-range electrostatics. PET-MAD's energies favour large dipoles more than r²SCAN's do, so it probably exaggerates differences between layers. The slab's free faces can set its gap. The melt's height is fixed by an assumed volume for each oxide, which the added thickness mostly repeats.", "note": "This is one small glass. Its step scatters from glass to glass by 0.6 to 1.2 V, depending on the layer, so only the mean of many is a prediction. A state's shares are as our DFT code divides it among the atoms, and another division would give other shares.", "caution": "Some of these results are doubtful; see the notes after them.", "zero_of_the_shifts": "The blank only adds HfO₂ to HfO₂, which should shift nothing, yet its vacuum step lies 0.26 ± 0.05 V from that of the stack with no layer, for an unknown cause. So the zero of these shifts is unsure by about that much, and those from the blank were mostly more negative than the measured ones.", "threshold_shift_of_all_cells_V": {"mean": -0.529, "standard_error": 0.073, "cells": 125, "mean_from_the_stack_with_no_layer": -0.262}, "r2SCAN": {"vacuum_step_hafnia_less_silica_eV": -0.404, "slab_gap_eV": 3.406, "highest_filled_state_shares": {"O": 0.94, "Si": 0.0, "Hf": 0.04, "Tm": 0.01, "Po": 0.01}, "lowest_empty_state_shares": {"O": 0.48, "Si": 0.03, "Hf": 0.01, "Tm": 0.03, "Po": 0.45}, "threshold_shift_V": -1.373, "largest_force_left_eV_per_angstrom": 0.12, "dopants": {"Po": {"effective_coordination_number": 3.28, "oxygen_bond_angstrom": 2.066, "share_of_its_oxygens_on_Si": 0.43, "share_of_its_oxygens_on_Hf": 0.43}, "Tm": {"effective_coordination_number": 5.59, "oxygen_bond_angstrom": 2.232, "share_of_its_oxygens_on_Si": 0.54, "share_of_its_oxygens_on_Hf": 0.62}}, "Si_O_Si_bridges": 37, "oxygens_on_one_Si": 22, "O_O_bonds": 0}, "structure_from_the_learned_potentials": {"cell_angstrom": [10.5, 10.5, 29.0], "elements": "O O Si O Si Si Si O O O O Si O O O O O O O Si O Si O Si O Si Si O O Si O Si O O O O O Si O O Si O Si Si O O Si O O O O Si Si O O O Si O Si O O O O O O O O Si O Si Si O O O O O Hf O O Hf Hf Hf O O Hf O O O O O Hf O O Hf Hf Hf Hf O O O O O Hf O Hf O O O Hf O O O O O O O Hf Hf Hf Hf Hf O Hf Hf O O O O O O Hf O O Hf O O O Hf O O Hf O O O Tm O O O Tm O Tm Tm O Po O O O O O O O Po Tm Tm O", "tags": "101011100100100101101010100100100100001110111010000001001110011101100010112121111111211222211212121111211221211222221111112121111111211112211111111111111111111111111", "positions_angstrom": [[3.406, 0.99, 9.698], [4.858, 1.587, 7.495], [5.04, 7.049, 9.39], [4.294, 5.002, 6.574], [9.851, 1.319, 10.716], [5.899, 9.259, 11.546], [9.278, 5.75, 15.011], [9.667, 4.363, 5.978], [8.791, 8.791, 8.121], [1.938, 9.22, 10.404], [9.619, 6.216, 7.641], [8.195, 3.984, 6.599], [4.4, 6.129, 10.549], [8.882, 0.385, 5.027], [7.023, 5.058, 6.243], [9.491, 2.851, 10.29], [2.601, 3.229, 5.762], [5.865, 0.384, 11.303], [6.741, 2.661, 10.27], [2.325, 1.642, 5.863], [7.414, 10.083, 19.434], [7.65, 1.052, 5.873], [2.822, 6.502, 14.695], [9.894, 7.629, 8.378], [4.579, 8.802, 12.531], [5.708, 5.776, 6.83], [1.197, 8.036, 6.102], [3.323, 1.625, 14.771], [0.794, 8.129, 7.699], [0.125, 5.529, 6.548], [7.246, 8.946, 12.31], [8.999, 10.402, 8.127], [2.305, 1.253, 7.466], [5.539, 0.181, 14.119], [0.942, 1.291, 5.12], [7.701, 0.554, 7.425], [5.988, 5.991, 8.418], [3.509, 1.893, 8.373], [6.6, 2.832, 12.893], [10.308, 9.111, 11.969], [4.686, 9.335, 14.172], [0.524, 9.231, 5.249], [10.009, 1.236, 13.665], [2.291, 0.307, 10.683], [5.341, 8.359, 17.545], [8.339, 3.732, 8.196], [2.61, 4.868, 14.648], [3.242, 3.494, 8.382], [4.696, 9.592, 6.939], [5.389, 7.23, 6.169], [7.774, 2.646, 5.82], [4.857, 0.524, 6.238], [4.173, 8.086, 6.846], [7.931, 4.877, 10.653], [3.883, 7.493, 8.34], [3.593, 0.827, 5.254], [8.097, 3.506, 9.791], [0.934, 1.189, 10.507], [0.759, 8.266, 11.043], [1.544, 5.079, 7.208], [6.196, 0.616, 5.339], [9.26, 1.152, 12.203], [5.24, 7.971, 14.864], [10.3, 7.451, 9.932], [0.556, 6.672, 5.481], [9.098, 0.356, 9.661], [1.393, 6.952, 11.806], [10.387, 0.167, 5.607], [2.803, 8.039, 5.986], [2.924, 4.26, 6.977], [5.951, 1.96, 11.665], [10.269, 0.291, 7.217], [5.404, 2.544, 20.676], [8.139, 2.631, 19.569], [6.442, 4.311, 22.15], [8.806, 7.96, 21.104], [2.168, 6.057, 23.126], [5.401, 6.037, 20.685], [0.972, 0.905, 19.638], [2.01, 6.093, 19.303], [2.776, 0.637, 16.374], [3.764, 7.552, 16.413], [3.977, 4.146, 15.114], [8.103, 5.988, 19.559], [9.853, 0.808, 22.904], [9.812, 7.299, 14.881], [9.458, 4.706, 16.262], [6.441, 0.81, 22.157], [8.639, 2.558, 23.251], [3.497, 7.809, 23.088], [7.33, 6.063, 21.531], [10.223, 9.558, 18.563], [2.502, 9.286, 17.435], [2.168, 9.554, 23.13], [4.368, 7.723, 21.239], [7.331, 2.559, 21.532], [1.976, 2.612, 19.34], [8.637, 6.052, 23.247], [8.776, 6.862, 12.304], [7.656, 5.9, 14.877], [9.915, 4.857, 13.736], [3.392, 7.827, 19.484], [9.854, 4.309, 22.891], [1.481, 4.165, 15.541], [9.265, 0.916, 19.053], [3.493, 0.806, 23.077], [0.416, 2.55, 22.188], [2.807, 6.063, 17.452], [7.331, 9.56, 21.535], [8.889, 4.318, 21.191], [2.914, 6.009, 21.268], [8.636, 9.554, 23.257], [0.415, 6.056, 22.191], [0.415, 9.554, 22.199], [6.44, 7.81, 22.158], [1.128, 4.304, 23.964], [4.441, 4.303, 21.225], [4.411, 0.822, 21.288], [0.048, 2.937, 16.072], [9.449, 4.365, 19.223], [5.523, 9.962, 18.617], [10.3, 2.742, 18.11], [9.853, 7.809, 22.9], [9.471, 7.607, 19.129], [3.495, 4.31, 23.076], [5.287, 5.945, 16.466], [7.839, 9.157, 15.134], [2.868, 9.631, 21.282], [0.939, 7.786, 19.896], [3.516, 4.296, 19.352], [2.84, 2.297, 13.074], [8.898, 0.721, 21.14], [1.127, 0.809, 23.973], [8.89, 8.62, 13.392], [10.004, 10.22, 14.241], [5.319, 0.599, 16.977], [2.93, 2.47, 21.213], [2.167, 2.555, 23.124], [1.126, 7.803, 23.971], [8.562, 7.939, 17.427], [1.893, 9.488, 19.368], [0.934, 4.243, 19.888], [0.009, 6.001, 18.496], [3.805, 0.449, 19.296], [4.262, 4.196, 17.259], [2.843, 0.538, 12.156], [6.154, 3.075, 16.255], [8.452, 0.705, 17.175], [6.914, 7.47, 16.201], [3.32, 9.409, 15.075], [9.628, 9.56, 16.356], [6.072, 4.512, 14.62], [0.887, 2.055, 13.435], [9.995, 5.461, 11.797], [2.823, 2.409, 17.53], [9.211, 2.166, 14.752], [5.258, 5.567, 12.969], [0.842, 0.95, 16.256], [4.49, 2.749, 11.627], [5.352, 9.5, 20.718], [5.701, 8.357, 10.154], [6.796, 1.187, 15.657], [3.51, 6.686, 12.569], [5.745, 4.621, 11.268], [2.506, 4.496, 13.042]]}, "structure_after_r2SCAN": {"cell_angstrom": [10.5, 10.5, 29.0], "elements": "O O Si O Si Si Si O O O O Si O O O O O O O Si O Si O Si O Si Si O O Si O Si O O O O O Si O O Si O Si Si O O Si O O O O Si Si O O O Si O Si O O O O O O O O Si O Si Si O O O O O Hf O O Hf Hf Hf O O Hf O O O O O Hf O O Hf Hf Hf Hf O O O O O Hf O Hf O O O Hf O O O O O O O Hf Hf Hf Hf Hf O Hf Hf O O O O O O Hf O O Hf O O O Hf O O Hf O O O Tm O O O Tm O Tm Tm O Po O O O O O O O Po Tm Tm O", "tags": "101011100100100101101010100100100100001110111010000001001110011101100010112121111111211222211212121111211221211222221111112121111111211112211111111111111111111111111", "positions_angstrom": [[3.499, 0.965, 9.67], [4.858, 1.587, 7.495], [5.062, 7.052, 9.377], [4.294, 5.002, 6.574], [9.99, 1.268, 10.672], [6.116, 9.186, 11.496], [9.673, 5.601, 14.924], [9.667, 4.363, 5.978], [8.791, 8.791, 8.121], [2.116, 9.143, 10.33], [9.619, 6.216, 7.641], [8.195, 3.984, 6.599], [4.464, 6.114, 10.536], [8.882, 0.385, 5.027], [7.023, 5.058, 6.243], [9.66, 2.801, 10.212], [2.601, 3.229, 5.762], [6.054, 0.307, 11.266], [6.91, 2.577, 10.228], [2.325, 1.642, 5.863], [7.903, 9.835, 19.359], [7.65, 1.052, 5.873], [3.148, 6.339, 14.718], [9.894, 7.629, 8.378], [4.855, 8.699, 12.514], [5.708, 5.776, 6.83], [1.197, 8.036, 6.102], [3.666, 1.41, 14.69], [0.794, 8.129, 7.699], [0.125, 5.529, 6.548], [7.504, 8.854, 12.182], [8.999, 10.402, 8.127], [2.305, 1.253, 7.466], [5.927, 0.006, 14.117], [0.942, 1.291, 5.12], [7.701, 0.554, 7.425], [5.988, 5.991, 8.418], [3.509, 1.893, 8.373], [6.835, 2.704, 12.852], [10.514, 9.075, 11.892], [5.059, 9.175, 14.157], [0.524, 9.231, 5.249], [10.268, 1.133, 13.626], [2.422, 0.23, 10.655], [5.785, 8.14, 17.495], [8.339, 3.732, 8.196], [2.955, 4.712, 14.624], [3.242, 3.494, 8.382], [4.696, 9.592, 6.939], [5.389, 7.23, 6.169], [7.774, 2.646, 5.82], [4.857, 0.524, 6.238], [4.173, 8.086, 6.846], [8.077, 4.811, 10.645], [3.883, 7.493, 8.34], [3.593, 0.827, 5.254], [8.242, 3.456, 9.786], [1.058, 1.088, 10.437], [0.93, 8.198, 10.964], [1.544, 5.079, 7.208], [6.196, 0.616, 5.339], [9.48, 1.133, 12.186], [5.616, 7.798, 14.813], [10.401, 7.415, 9.896], [0.556, 6.672, 5.481], [9.146, 0.333, 9.66], [1.567, 6.868, 11.72], [10.387, 0.167, 5.607], [2.803, 8.039, 5.986], [2.924, 4.26, 6.977], [6.158, 1.882, 11.624], [10.269, 0.291, 7.217], [5.91, 2.284, 20.602], [8.616, 2.375, 19.499], [6.945, 4.048, 22.073], [9.306, 7.707, 21.02], [2.67, 5.794, 23.05], [5.906, 5.777, 20.602], [1.457, 0.674, 19.543], [2.483, 5.845, 19.253], [3.148, 0.42, 16.308], [4.167, 7.348, 16.41], [4.33, 3.952, 15.0], [8.596, 5.736, 19.486], [10.355, 0.546, 22.827], [10.178, 7.167, 14.786], [9.888, 4.549, 16.154], [6.943, 0.548, 22.08], [9.141, 2.295, 23.174], [3.999, 7.546, 23.011], [7.833, 5.8, 21.454], [10.701, 9.311, 18.469], [2.951, 9.054, 17.38], [2.67, 9.292, 23.053], [4.864, 7.462, 21.16], [7.833, 2.297, 21.455], [2.49, 2.37, 19.287], [9.139, 5.79, 23.17], [9.062, 6.756, 12.251], [8.051, 5.71, 14.772], [10.314, 4.75, 13.617], [3.874, 7.57, 19.397], [10.357, 4.046, 22.815], [1.871, 3.953, 15.514], [9.733, 0.667, 18.965], [3.995, 0.544, 23.001], [0.918, 2.288, 22.111], [3.26, 5.814, 17.4], [7.833, 9.298, 21.458], [9.377, 4.058, 21.118], [3.421, 5.747, 21.191], [9.138, 9.292, 23.18], [0.917, 5.793, 22.114], [0.917, 9.292, 22.123], [6.942, 7.548, 22.082], [1.63, 4.041, 23.887], [4.949, 4.043, 21.157], [4.921, 0.564, 21.228], [0.417, 2.742, 15.995], [9.943, 4.118, 19.158], [5.995, 9.735, 18.561], [10.734, 2.523, 18.009], [10.355, 7.546, 22.823], [9.951, 7.358, 19.043], [3.997, 4.048, 22.999], [5.701, 5.726, 16.355], [8.182, 8.981, 15.088], [3.372, 9.362, 21.211], [1.414, 7.541, 19.837], [4.013, 4.029, 19.275], [3.115, 2.199, 13.078], [9.402, 0.464, 21.055], [1.63, 0.546, 23.896], [9.13, 8.506, 13.315], [10.265, 10.105, 14.154], [5.792, 0.382, 16.942], [3.441, 2.213, 21.145], [2.669, 2.293, 23.048], [1.629, 7.54, 23.895], [9.018, 7.685, 17.342], [2.363, 9.244, 19.325], [1.419, 3.976, 19.832], [0.501, 5.752, 18.429], [4.286, 0.203, 19.242], [4.719, 3.948, 17.167], [2.989, 0.458, 12.117], [6.549, 2.88, 16.132], [8.893, 0.472, 17.094], [7.311, 7.251, 16.152], [3.677, 9.219, 15.018], [10.067, 9.311, 16.265], [6.418, 4.34, 14.492], [1.15, 1.963, 13.48], [10.29, 5.392, 11.732], [3.287, 2.162, 17.45], [9.467, 2.025, 14.74], [5.508, 5.476, 12.892], [1.228, 0.729, 16.162], [4.697, 2.665, 11.59], [5.852, 9.236, 20.644], [5.82, 8.322, 10.092], [7.223, 0.982, 15.617], [3.733, 6.611, 12.611], [5.884, 4.578, 11.142], [2.778, 4.411, 13.007]]}, "notes_on_the_results": {"known_limit": "Where our DFT code holds a lanthanide's 4f shell in the core, it uses pslibrary's PAW files with an added f projector. That projector was set by agreement with VASP, so a repeat in VASP isn't wholly independent. "}, "run_times": ["melt and quench of 2 cells with the learned potential PET-MAD, 64 runs (165 atoms): 2,279 to 7,648 s each on 4 vCPUs (AMD EPYC, Intel Xeon).", "r²SCAN relaxation in our DFT code, 127 runs (165 atoms): 363 to 1,879 s each on 16 vCPUs (AMD EPYC, Intel Xeon).", "HSE06 single point in our DFT code, 4 runs (165 atoms): 775 to 1,304 s each on 16 vCPUs (AMD EPYC, Intel Xeon)."]}